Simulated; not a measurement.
{"material": "amorphous Si₈₅Ca₁₅ oxide", "nominal_atomic_percent": {"Ca": 5.26, "O": 64.91, "Si": 29.82}, "how_its_cells_were_made": "The learned potential PET-MAD-S 1.6 cooled 6 melts of about 101 atoms (starting temperature 4000 to 4400 K) at 88 to 97 K/ps, with its pressure corrected to DFT's, to 45% of their starting temperature, and then to 300 K in a few ps. VASP, in r²SCAN+rVV10 without spin, then relaxed each glass's atoms and volume at 0 K. Springs kept the hot anions from pairing. So fast a quench leaves more disorder than a real glass has, and the composition may really crystallise or unmix.", "cell": "Number 3 of 6. One cell's values scatter about the glass's.", "atoms_in_the_cell": {"Ca": 6, "O": 66, "Si": 30}, "structure": {"method": "A learned potential's quench, last relaxed in r²SCAN+rVV10 by our DFT code.", "cubic_cell_side_angstrom": 11.348, "positions_angstrom": {"Ca": [[4.52, 8.24, 5.96], [1.73, 8.19, 3.01], [8.89, 2.39, 3.37], [6.67, 10.99, 3.39], [8.45, 6.09, 9.55], [6.48, 2.87, 9.44]], "O": [[5.33, 3.43, 2.64], [9.93, 4.84, 3.33], [8.77, 0.41, 2.39], [3.13, 1.01, 5.98], [8.35, 3.92, 10.33], [11.22, 1.16, 2.62], [4.65, 2.98, 5.06], [4.11, 7.74, 10.5], [10.11, 3.26, 0.94], [1.64, 3.64, 8.31], [0.77, 3.32, 3.72], [2.08, 10.5, 4.51], [8.91, 5.55, 1.0], [8.72, 8.55, 0.76], [6.26, 0.59, 10.27], [10.42, 6.75, 8.98], [0.02, 1.89, 9.55], [2.56, 4.65, 6.06], [0.2, 5.39, 1.38], [5.86, 5.91, 6.33], [10.2, 3.47, 5.41], [7.52, 0.81, 8.34], [8.17, 2.58, 6.72], [7.36, 9.76, 7.8], [0.26, 4.31, 10.36], [0.52, 8.69, 7.85], [7.73, 6.71, 4.6], [7.64, 3.23, 1.53], [4.01, 2.9, 7.56], [3.43, 9.83, 6.78], [10.33, 7.37, 2.49], [1.31, 2.98, 1.2], [5.46, 3.29, 11.27], [5.76, 1.23, 6.62], [8.06, 0.01, 5.85], [6.43, 10.03, 0.85], [3.88, 5.36, 8.16], [5.51, 9.84, 9.39], [1.05, 11.09, 6.91], [10.3, 3.75, 8.02], [0.44, 5.7, 4.92], [6.29, 8.98, 4.79], [4.49, 11.01, 3.46], [2.48, 1.4, 3.02], [2.32, 10.35, 1.99], [2.29, 7.43, 1.11], [8.09, 10.17, 10.17], [6.03, 1.17, 1.47], [1.6, 7.18, 9.8], [1.6, 0.57, 11.26], [1.2, 6.34, 7.35], [6.77, 7.89, 10.52], [2.25, 9.47, 10.82], [8.77, 8.75, 5.82], [8.35, 8.95, 3.28], [0.14, 10.68, 9.43], [6.95, 4.27, 4.56], [5.4, 7.46, 8.23], [9.94, 10.47, 7.4], [4.09, 11.23, 0.28], [2.56, 7.21, 5.07], [6.89, 1.8, 4.13], [10.61, 9.91, 2.13], [6.52, 5.06, 8.74], [10.38, 0.41, 0.22], [8.47, 5.12, 6.59]], "Si": [[7.37, 1.17, 6.76], [0.19, 0.56, 10.44], [7.71, 8.32, 4.65], [0.22, 3.97, 0.58], [0.11, 10.22, 7.89], [4.36, 1.96, 6.28], [10.21, 0.15, 1.81], [9.49, 8.74, 2.16], [1.15, 2.18, 2.62], [5.92, 3.07, 4.1], [0.52, 7.23, 8.57], [7.24, 5.5, 5.54], [8.55, 10.04, 6.76], [1.75, 6.08, 5.86], [2.58, 10.72, 0.39], [2.52, 7.86, 10.95], [2.95, 11.2, 3.29], [5.42, 5.85, 7.94], [6.01, 2.82, 1.3], [11.1, 4.37, 4.38], [0.22, 3.4, 9.02], [9.31, 3.73, 6.76], [2.46, 10.86, 6.11], [5.67, 0.08, 0.33], [2.97, 4.16, 7.55], [10.14, 5.83, 2.03], [5.36, 8.26, 9.66], [7.5, 9.17, 11.27], [6.93, 10.77, 9.13], [8.68, 3.95, 0.51]]}}, "density": {"method": "The volume that VASP's r²SCAN+rVV10 gave after the learned potential's quench.", "known_error": "It was 4% from the measured density (root mean square) in 45 oxide glasses and dense films.", "g_per_cm3": 2.43}, "thermal_conductivity": {"method": "Calculated by the harmonic theory of Allen and Feldman, in r²SCAN+rVV10 without spin, by our plane-wave PAW DFT code. That relaxed the cell's atoms again at its volume, to 0.003 eV/Å, and found its force constants by perturbation theory, at 500 eV and Γ. They were interpolated to 4×4×4 wavevectors, with the long-ranged forces of the Born charges. A mode's diffusivity sums its couplings to the others by the heat flux, and we gave that sum's delta function a Gaussian's standard deviation of 1.4 meV, which is four spacings of the lower half of the modes. The modes have Bose–Einstein statistics, and the structure is frozen at every temperature. Anharmonicity, the long free paths of sound waves, any electrons' heat and a film's interfaces are left out.", "known_error": "It usually reads low, and it failed its check on films. For about 55 bulk oxide glasses at room temperature, it gave a median 0.8 of the measured value, and 0.65 to 1.1 for eight in ten. About a quarter of those were measured as diffusivities, which we multiplied by our own heat capacities. For 19 oxide and nitride films the median was 0.8 too, but that range was 0.5 to 1.6, and it predicted the changes between one laboratory's films no better than assuming none. In–Zn and In–Ga–Zn oxides read 0.45 to 0.75, and no oxide of Hf or Zr could be checked. Other temperatures are nearly unchecked, and the cold values can be much lower still, as Si₃N₄'s was at 100 K.", "at_300_k_w_per_m_k": 0.916, "along_x_y_and_z_at_300_k_w_per_m_k": [0.889, 0.882, 0.978], "by_temperature_w_per_m_k": {"100 K": 0.465, "150 K": 0.64, "200 K": 0.761, "250 K": 0.85, "300 K": 0.916, "400 K": 1.01, "500 K": 1.07, "600 K": 1.1}}, "dielectric_response": {"method": "Perturbation theory in r²SCAN+rVV10 by our DFT code, on a shifted 2×2×2 mesh, with the ions' part from the harmonic modes at Γ. One soft mode can dominate that part in a cell.", "known_error": "These weren't themselves checked against measurements. In 356 oxide cells both constants were a median 2% above those of a method in VASP, whose static constant erred by about 25% against measured oxides. That one was 1.6 to 1.8 times too high for five of nine films with much La or Zr, and only 0.4 to 0.6 of the four highest measured constants, those of Nb₂O₅, SrTa₂O₆, LaLuO₃ and a bismuth borate.", "electronic_dielectric_constant": 2.32, "static_dielectric_constant": 5.4, "mean_born_charges_e": {"Ca": 2.33, "O": -1.67, "Si": 3.2}}, "run_times": ["r²SCAN+rVV10 relaxation, perturbation theory with a field and Allen–Feldman sums in our DFT code (102 atoms): 432 s on 16 vCPUs (AMD EPYC)."]}